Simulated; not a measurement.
{"formula": "RbAgCu2Br4", "space_group": "I222", "property": "band gap", "method": {"name": "HSE06, without phonons or spin–orbit coupling, but for the values that name the coupling", "program": "dft", "known_error": "In our tests on 80 compounds of Cu or Ag, HSE06 missed the measured gap by 0.35 eV on average, and was usually too narrow."}, "notes": ["Coordinates of k are in the reciprocal axes of the conventional cell.", "The remaining notes are on the crystal's structure and ground state.", "r²SCAN binds monovalent Cu in halides too weakly against divalent Cu and the metal, by 0.3 to 0.5 eV for each Cu atom in our tests against measurement. So it makes the real CuCl, CuBr and CuI unstable, and halides with less Cu too stable."], "values": {"band_gap_eV": 3.1, "gap_type": "indirect", "valence_top_at": "zone-boundary point k = (0, 0, 1)", "conduction_bottom_at": "Γ", "least_direct_gap_eV": 3.88, "least_direct_gap_at": "Γ", "band_gap_with_spin_orbit_eV": 3.1}, "structure": {"cell": {"a": 6.954, "b": 8.008, "c": 8.215}, "sites": [["Rb", "2a", 0, 0, 0], ["Ag", "2c", 0, 0, 0.5], ["Cu", "4j", 0, 0.5, 0.1548], ["Br", "8k", 0.2496, 0.3193, 0.8178]], "relaxed_in": "r²SCAN+rVV10", "starting_structure": "a calculated one from the Alexandria database"}, "ground_state": {"method": "r²SCAN+rVV10", "program": "dft", "energy_above_hull_meV_per_atom": 45, "band_gap_eV": 2.0, "magnetic_order": "none"}, "notes_on_the_results": {"notes": ["Spin–orbit coupling doesn't change the gap in r²SCAN on this structure, and so is taken not to change HSE06's."]}, "run_times": {"this_property": ["HSE06 single point with band energies (8 atoms, 45 k-points, bands at 5 k-points): 32 s on 16 vCPUs (Intel Xeon).", "r²SCAN single point, 2 runs (8 atoms): 13 s (45 k-points) and 22 s (192 k-points) on 4 vCPUs (Intel Xeon).", "r²SCAN single point with band energies, 2 runs (8 atoms, 45 k-points): 10 s (bands at 8 k-points) and 34 s (bands at 51 k-points) on 4 vCPUs (Intel Xeon).", "r²SCAN+SOC single point with band energies (8 atoms, 45 k-points, with a search for the band edges over many further k-points): 34 s on 16 vCPUs (Intel Xeon).", "Together these used 23 vCPU-minutes.", "Of these, the runs added for a study of the band edges with spin–orbit coupling (methods run: r²SCAN, r²SCAN+SOC) used 14 vCPU-minutes.", "A calculation may also rest on runs that weren't added for it."]}}